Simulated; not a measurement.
{"formula": "C18H16N2PtS2", "space_group": "Cc", "property": "relaxed structure and formation energy", "method": {"name": "r²SCAN+rVV10", "program": "dft", "known_error": "On molecular and organic crystals with hydrogen in our tests, none with a Hubbard U, it put 14 formation energies 0.1 eV per atom below their measured enthalpies, and made volumes 5% too small, on average. Its competing phases and elements may have used any of our builds. Put on one zero, their energies agreed within 0.13 meV per atom in nine of ten, but about one magnetic run in fifty ended in another state."}, "notes": ["The values with spin–orbit coupling rest on a further run, with no atom moved. All the others leave it out.", "The hull is built from a list of measured and predicted phases of these elements, in the same method. Most of those were relaxed by a learned potential and then loosely by DFT, which in a few left the potential's cell as it was.", "In our tests the cohesive energies of 22 transition metals missed by 0.4 eV per atom on average, and a compound carries its elements' errors in proportion.", "The formation energy leaves out zero-point energy, which matters with so much hydrogen.", "The cohesive energy is relative to free atoms, and not to free molecules.", "An organic compound can lie far above the hull and still keep, since its bonds change only over high barriers.", "The groups are judged by their atoms' distances, and leave out bonds to metals.", "A label such as N1 counts that element's sites, in the structure's order.", "Our list of phases has no other structure of this formula, so none was compared.", "In a crystal of molecules, the gap in r²SCAN+rVV10 was typically 35 to 45% narrower than by G₀W₀ in our tests.", "With spin–orbit coupling a gap in r²SCAN+rVV10 is usually too narrow, so it needn't be nearer the real one than the gap without."], "structure": {"cell": {"a": 9.146, "b": 28.242, "c": 7.552, "beta": 126.14}, "sites": [["N", "4a", -0.001, 0.1538, 0.0137], ["N", "4a", 0.2151, 0.1554, 0.6389], ["H", "4a", 0.0646, 0.478, 0.5228], ["H", "4a", 0.0339, 0.029, 0.2777], ["H", "4a", 0.0398, 0.2023, 0.8359], ["H", "4a", 0.1059, 0.0853, 0.048], ["H", "4a", 0.1486, 0.1099, 0.29], ["H", "4a", 0.1435, 0.3968, 0.8668], ["H", "4a", 0.2056, 0.3114, 0.8114], ["H", "4a", 0.2567, 0.2234, 0.577], ["H", "4a", 0.2623, 0.4746, 0.0366], ["H", "4a", 0.3064, 0.2085, 0.3322], ["H", "4a", 0.3529, 0.2149, 0.1382], ["H", "4a", 0.3653, 0.0406, 0.4927], ["H", "4a", 0.3418, 0.1303, 0.0826], ["H", "4a", 0.4284, 0.1319, 0.3636], ["H", "4a", 0.4401, 0.2522, 0.8803], ["H", "4a", 0.5085, 0.2718, 0.5245], ["Pt", "4a", 0.4716, 0.1275, 0.7993], ["C", "4a", 0.0433, 0.0425, 0.6841], ["C", "4a", 0.0718, 0.1988, 0.9996], ["C", "4a", 0.0908, 0.1231, 0.609], ["C", "4a", 0.1204, 0.001, 0.2894], ["C", "4a", 0.1408, 0.118, 0.1428], ["C", "4a", 0.1608, 0.0781, 0.7045], ["C", "4a", 0.157, 0.1986, 0.5547], ["C", "4a", 0.2745, 0.1946, 0.1783], ["C", "4a", 0.3056, 0.0073, 0.4087], ["C", "4a", 0.2875, 0.4037, 0.9647], ["C", "4a", 0.3134, 0.1414, 0.198], ["C", "4a", 0.3283, 0.3533, 0.4337], ["C", "4a", 0.3499, 0.0718, 0.8214], ["C", "4a", 0.3541, 0.447, 0.0579], ["C", "4a", 0.3479, 0.3207, 0.9043], ["C", "4a", 0.4199, 0.0286, 0.9259], ["C", "4a", 0.4047, 0.3666, 0.9904], ["C", "4a", 0.4756, 0.2882, 0.9393], ["S", "4a", 0.1581, 0.3118, 0.2931], ["S", "4a", 0.25, 0.4058, 0.4638]], "relaxed_in": "r²SCAN+rVV10", "before_relaxation": {"source": "a measured one from the Crystallography Open Database", "space_group": "Cc", "cell": {"a": 8.932, "b": 27.801, "c": 7.779, "beta": 122.47}, "sites": [["N", "4a", 0, 0.1531, 0], ["N", "4a", 0.2323, 0.1527, 0.6389], ["H", "4a", 0.0282, 0.4774, 0.513], ["H", "4a", 0.0324, 0.0263, 0.3057], ["H", "4a", 0.0468, 0.1995, 0.83], ["H", "4a", 0.1341, 0.0894, 0.0763], ["H", "4a", 0.1492, 0.1167, 0.2679], ["H", "4a", 0.173, 0.3991, 0.8923], ["H", "4a", 0.2454, 0.3149, 0.8147], ["H", "4a", 0.2608, 0.2196, 0.5624], ["H", "4a", 0.2686, 0.4708, 0.0628], ["H", "4a", 0.2726, 0.2167, 0.2574], ["H", "4a", 0.3265, 0.218, 0.0902], ["H", "4a", 0.3372, 0.0374, 0.4987], ["H", "4a", 0.348, 0.1356, 0.0865], ["H", "4a", 0.4113, 0.1432, 0.3214], ["H", "4a", 0.4616, 0.2602, 0.8682], ["H", "4a", 0.496, 0.2736, 0.4755], ["Pt", "4a", 0.4785, 0.1233, 0.8019], ["C", "4a", 0.0386, 0.0408, 0.7017], ["C", "4a", 0.0616, 0.1989, 0.9656], ["C", "4a", 0.1026, 0.1208, 0.6137], ["C", "4a", 0.109, 0.0019, 0.3106], ["C", "4a", 0.1457, 0.1212, 0.1396], ["C", "4a", 0.16, 0.0762, 0.716], ["C", "4a", 0.1753, 0.1967, 0.5462], ["C", "4a", 0.2564, 0.2006, 0.1349], ["C", "4a", 0.2891, 0.0084, 0.4245], ["C", "4a", 0.2969, 0.4051, 0.9767], ["C", "4a", 0.3116, 0.1475, 0.1785], ["C", "4a", 0.3314, 0.3572, 0.4287], ["C", "4a", 0.3404, 0.0687, 0.8293], ["C", "4a", 0.3534, 0.448, 0.0765], ["C", "4a", 0.3674, 0.3231, 0.8989], ["C", "4a", 0.4036, 0.0276, 0.9325], ["C", "4a", 0.4183, 0.3689, 0.995], ["C", "4a", 0.4954, 0.2912, 0.9285], ["S", "4a", 0.1556, 0.3192, 0.2786], ["S", "4a", 0.2651, 0.41, 0.4796]]}}, "values": {"formation_energy_eV_per_atom": -0.025, "energy_above_hull_meV_per_atom": 174, "cohesive_energy_eV_per_atom": 5.1, "band_gap_eV": 2.14, "gap_is_direct": true, "least_direct_gap_eV": 2.14, "density_g_per_cm3": 2.19, "volume_Å3_per_atom": 10.1, "magnetic_order": "none", "formation_energy_with_spin_orbit_eV_per_atom": -0.023, "band_gap_with_spin_orbit_eV": 2.03, "least_direct_gap_with_spin_orbit_eV": 2.04, "covalent_groups_of_non_metals_per_formula_unit": {"C5H8NS2": 1, "C13H8N": 1}, "dimensions_of_bonding": 0, "is_polar": true, "nearest_neighbours_Å": {"H–C": 1.08, "N–C": 1.32, "C–C": 1.36, "C–S": 1.72, "Pt–C": 1.99}, "neighbours": {"N1": "3 C (1 at 1.32 and 2 at 1.47 Å)", "N2": "2 C at 1.33 and 1.37 Å (118° apart) and 1 Pt at 2.06 Å", "H1, H2, H3, H4, H5, H6, H7, H8, H9, H10, H11, H12, H13, H14, H15 and H16": "1 C at 1.08 to 1.09 Å", "Pt": "1 C at 1.99 Å, 1 N at 2.06 Å and 2 S at 2.28 and 2.44 Å [PtCNS₂ square, angles 74 to 107°]", "C1, C6 and C17": "3 C at 1.40 to 1.43 Å", "C2 and C5": "2 H at 1.09 Å (108° apart), 1 N at 1.47 Å and 1 C at 1.52 to 1.53 Å (N–C–C 104°)", "C3": "1 N at 1.37 Å and 2 C at 1.41 Å", "C4, C9, C10, C14, C15, C16 and C18": "1 H at 1.08 to 1.09 Å and 2 C at 1.36 to 1.43 Å (C–C–C 119 to 122°)", "C7": "1 H at 1.08 Å, 1 N at 1.33 Å and 1 C at 1.40 Å (N–C–C 122°)", "C8 and C11": "2 H at 1.09 Å (108 to 109° apart) and 2 C at 1.52 to 1.53 Å (C–C–C 105°)", "C12": "1 N at 1.32 Å and 2 S at 1.72 and 1.73 Å", "C13": "2 C at 1.39 and 1.41 Å (117° apart) and 1 Pt at 1.99 Å", "S1 and S2": "1 C at 1.72 to 1.73 Å and 1 Pt at 2.28 to 2.44 Å (C–S–Pt 84 to 90°)"}, "lowest_mixture_of_other_formulas": [{"formula": "C", "share_of_atoms": 0.41}, {"formula": "(NH4)2S", "space_group": "Fm-3m", "share_of_atoms": 0.282, "formation_energy_eV_per_atom": -0.377, "structure_is_from": "OQMD"}, {"formula": "CH4", "space_group": "I-43m", "share_of_atoms": 0.256, "formation_energy_eV_per_atom": -0.258, "structure_is_from": "the Materials Project"}, {"formula": "PtS", "space_group": "P4_2/mmc", "share_of_atoms": 0.051, "formation_energy_eV_per_atom": -0.518, "structure_is_from": "the Materials Project"}], "energy_above_that_mixture_meV_per_atom": 174}, "measured": ["Measured at 100 K: a = 8.932 Å, b = 27.801 Å, c = 7.779 Å and β = 122.47° (Dalton transactions, 2011; COD 7015288). The relaxed volume is 3.3% smaller. In the measured cell, the relaxed fractional coordinates put the farthest atom 0.52 Å from its measured place. One C atom's 2 nearest C in the measured crystal lie at a mean of 1.36 Å, and in the relaxed one the same atoms lie at a mean of 1.40 Å. Either the calculation or the measurement may be at fault, since published coordinates are often much less sure than the cell."], "notes_on_the_results": {"notes": ["DFT reaches this structure both by itself and after a learned potential has taken the relaxation's first steps. No distortion of lower symmetry was looked for, except any that an order of spins or orbitals brings, so the crystal may be unstable against one.", "The strongest bonds, judged by their lengths, form separate PtC₁₈N₂H₁₆S₂ groups, and the shortest contact between those is H–H at 2.05 Å. Between atoms other than H it is C–C at 3.42 Å.", "The formation energy is relative to N₂ molecules, H₂ molecules, fcc Pt, graphite and orthorhombic S₈.", "No moments survive from a start with parallel spins.", "The band gap is direct, at a point near k = (0.07, 1, 0.43). The valence bands are as high at a point near k = (0.21, 0, 0.23), to within 0.01 eV. Here k is in the reciprocal axes of the conventional cell."]}, "run_times": {"relaxation_and_ground_state": ["The learned potential PET-MAD, first guess at the structure, which DFT may not use (78 atoms): 2.3 min on 4 vCPUs (AMD EPYC).", "r²SCAN+rVV10 single point, 3 runs (78 atoms): from 10 s (9 k-points) to 52 s (12 k-points, spin-polarised) on 16 vCPUs (Intel Xeon), summing to 98 s.", "r²SCAN+rVV10 relaxation, 5 runs (78 atoms): from 9 s (12 k-points, 2 steps) to 73 s (12 k-points, 15 steps) on 16 vCPUs (Intel Xeon), summing to 2.9 min.", "r²SCAN+rVV10 single point with band energies, 3 runs (78 atoms, 12 k-points): from 31 s (bands at 27 k-points) to 33 s (bands at 30 k-points) on 16 vCPUs (Intel Xeon), summing to 96 s.", "r²SCAN+rVV10+SOC single point with band energies, 2 runs (78 atoms, 9 k-points): 46 s (bands at 14 k-points) and 1.8 min (with a search for the band edges over many further k-points) on 16 vCPUs (Intel Xeon).", "Together these used 2.5 vCPU-hours."]}}